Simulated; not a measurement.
{"what": "The passage of one Pd atom through monolayer 1T-PtS₂ with two S vacancies, one in each face and as close as they can be.", "series": ["Metals through monolayer 1T-PtS₂ with two S vacancies, one in each face and as close as they can be (the metal changes)", "Pd through openings in monolayer 1T-PtS₂ (the opening changes)", "Pd through sheets with two chalcogen vacancies, one in each face and as close as they can be (the sheet changes)"], "method": "Plane-wave PAW DFT in our DFT code, with a smooth cutoff about 570 eV, Gaussian smearing of 0.01 eV, a dipole correction and a search for lower electronic states at each minimum and top. Structures, and every value that names no other method, are from r²SCAN+rVV10 on Γ alone, at its own lattice constant. The values of HSE06+rVV10, rev-vdW-DF2, RPBE are single points at those structures, and not their own minima or saddles. HSE06's rVV10 has our DFT code's own fitted damping. RPBE has no dispersion. Each value under energies includes the change that r²SCAN+rVV10 gave on a Γ-centred 3×3 k-mesh. The periodic cell is neutral, with one guest, and the sheet free-standing, with no substrate, metal film or field. Energies are static, with no zero-point or thermal terms, and with collinear spin and no spin–orbit coupling.", "search": "The learned potential PET-MAD-S 1.6 proposed the structures: it dropped the atom on up to ten spots of each face (or of one, where they're alike) and put it at 16 random places in the sheet, all within 3.3 Å of the defect's middle, and relaxed 15 ways through, of which 3 had their minima relaxed in DFT. The minima and tops given here were then relaxed in r²SCAN+rVV10, with every atom free and the cell fixed, the tops by a climbing elastic band. The atom was also dropped into the widest channel in r²SCAN+rVV10 itself. The path is the lowest over all those hops, which may be joined through copies by symmetry. Hops that looked far lower than the highest weren't climbed. No path was tried on which the atom stays behind in place of one of the sheet's, so a lower route may exist.", "lab_check": "The barriers are unchecked, as we found no measured one for a metal's passage through a known opening. Against related measurements, mostly on supported sheets or bulk crystals, r²SCAN+rVV10 missed two of our marks. Taking a top under the free atom's energy plus 0.3 eV as passable, it gave 4 of 5 reported outcomes (3 of them inferred with DFT's help), but not the only one that was blocked, Au at bilayer silica. For K on graphene it gave a binding 46% (0.46 eV) stronger, and a height just over 7% lower, than those on graphite, against marks of 25% and 7%. It met our marks on 6 bond lengths in graphene's holes (1.2% off on average; 4 are EXAFS fits of N-doped carbon powders) and on adatoms' sites and magnetism (5 of 6 right, but not Co's site).", "known_errors": "The search can miss a lower path or minimum. A second one, with other random starts and twice the effort, moved 5 of 58 random cases' barriers by over 0.1 eV: one down by 0.4 eV (53%), and four up by 8 to 14%. Another learned potential led DFT to a barrier over 0.1 eV lower in 2 of 27 (by 4 to 5%), and to such a deeper minimum in 1 of 28 (by 7% of its binding). Cells about twice as large moved 10 barriers by 0.05 eV on average (1.5% of their mean, but 45% of the smallest), and their binding energies by up to 7%, though the cases that depend most on the k-mesh weren't among them. In 4 cases VASP, on the same structures, differed by up to 0.02 eV in the barrier (at most 8%) and up to 0.13 eV in the binding energy (29% of that one).", "definitions": "A minimum counts if the guest has pulled none of the sheet's atoms from its place and lies within 4.1 Å of the defect's axis, or else only where no other was found. A landing is the lowest such one that an atom dropped from that side relaxed into, which can lie within the sheet, or at which the proposed paths stopped at over 1.8 Å from the middle on that side, if the way from there has the same top. A barrier is the path's top over that landing, so it leaves out the energy to get away again afterwards. The binding energy is the free atom's and the empty sheet's, less that of the deepest minimum that counts, which needn't lie on the path. A height is over the sheet's middle plane, as that lies about the atom. The solid metal is fcc Pd.", "empty_sheet": {"cell": "Pt16S30", "unstrained_lattice_constant_A": 3.524, "faces_are_alike": true, "widest_straight_channel_radius_to_the_nuclei_A": 1.9, "cell_moment_muB": {"r²SCAN+rVV10": 0.0, "HSE06+rVV10": 0.0, "rev-vdW-DF2": 0.0, "RPBE": 0.0}, "highest_filled_and_lowest_empty_level_from_the_upper_vacuum_eV": {"r²SCAN+rVV10": [-6.14, -5.29], "HSE06+rVV10": [-6.33, -5.17]}, "about": "This is the lowest form that was found from starts near the plain cut. One whose atoms have hopped to other sites could be lower.", "largest_move_as_the_opening_relaxed_A": 0.17}, "free_atom_moment_muB": {"r²SCAN+rVV10": 0.0, "HSE06+rVV10": 0.0, "rev-vdW-DF2": 0.0, "RPBE": 0.0}, "energies": {"barrier_from_above_eV": {"r²SCAN+rVV10": 2.33, "HSE06+rVV10": 2.56, "rev-vdW-DF2": 2.17, "RPBE": 2.24}, "binding_energy_eV": {"r²SCAN+rVV10": 4.69, "HSE06+rVV10": 4.21, "rev-vdW-DF2": 4.11, "RPBE": 3.15}, "top_over_the_free_atom_eV": {"r²SCAN+rVV10": -2.36, "HSE06+rVV10": -1.65, "rev-vdW-DF2": -1.94, "RPBE": -0.91}, "deepest_minimum_over_the_solid_metal_eV": {"r²SCAN+rVV10": -0.25}, "top_over_the_solid_metal_eV": {"r²SCAN+rVV10": 2.08}, "deepest_minimum_over_an_adatom_on_the_perfect_sheet_eV": {"r²SCAN+rVV10": -1.98, "HSE06+rVV10": -2.09, "rev-vdW-DF2": -1.67, "RPBE": -1.45}, "top_over_an_adatom_on_the_perfect_sheet_eV": {"r²SCAN+rVV10": 0.36, "HSE06+rVV10": 0.48, "rev-vdW-DF2": 0.51, "RPBE": 0.79}}, "agreement": {"barrier_from_above": "The 4 functionals span 0.39 eV (17% of r²SCAN+rVV10's value), and agree on the sign.", "binding_energy": "The 4 functionals span 1.54 eV (33% of r²SCAN+rVV10's value), and agree on the sign.", "top_over_the_free_atom": "The 4 functionals span 1.45 eV (61% of r²SCAN+rVV10's value), and agree on the sign."}, "rates": {"about": "log₁₀ of the passages a second of an atom at the upper landing, by Arrhenius's law with an assumed, and not calculated, attempt frequency of 10¹³ per second. It leaves out getting away on the far side, and the atom's leaving by easier ways.", "at_100_C": {"r²SCAN+rVV10": -18.5, "HSE06+rVV10": -21.6, "rev-vdW-DF2": -16.3, "RPBE": -17.3, "spread_in_decades": 5.3}, "at_400_C": {"r²SCAN+rVV10": -4.4, "HSE06+rVV10": -6.2, "rev-vdW-DF2": -3.2, "RPBE": -3.8, "spread_in_decades": 2.9}}, "landing_from_above": {"height_A": 1.56, "nearest_neighbours_A": {"Pt": [2.55, 2.55, 2.55]}, "guest_hirshfeld_moment_muB": 0.0, "guest_bader_charge_e": 0.12, "largest_move_of_a_sheet_atom_A": 0.13, "cell_moment_muB": {"r²SCAN+rVV10": 0.0, "HSE06+rVV10": 0.0, "rev-vdW-DF2": 0.0, "RPBE": 0.0}, "highest_filled_and_lowest_empty_level_from_the_upper_vacuum_eV": {"r²SCAN+rVV10": [-5.95, -4.93], "HSE06+rVV10": [-6.17, -4.79]}}, "top_of_the_path": {"height_A": 0.58, "nearest_neighbours_A": {"S": [2.28, 2.31], "Pt": [2.53, 2.54, 2.73]}, "guest_hirshfeld_moment_muB": 0.0, "guest_bader_charge_e": 0.3, "sheet_bonds_opened": ["Pt–S from 2.41 to 4.35 Å", "Pt–S from 2.41 to 3.67 Å"], "sheet_bonds_made": ["Pt–Pt from 3.18 to 2.69 Å", "Pt–Pt from 3.39 to 2.73 Å"], "largest_move_of_a_sheet_atom_A": 1.13, "cell_moment_muB": {"r²SCAN+rVV10": 0.0, "HSE06+rVV10": 0.0, "rev-vdW-DF2": 0.0, "RPBE": 0.0}, "highest_filled_and_lowest_empty_level_from_the_upper_vacuum_eV": {"r²SCAN+rVV10": [-6.03, -5.54], "HSE06+rVV10": [-6.28, -5.46]}, "energy_of_bending_the_sheet_alone_eV": 2.68}, "path": {"about": "From above to below, in r²SCAN+rVV10, without the finer mesh. Energies count from the landing from above, and the images' include the smearing's entropy.", "steps": [{"minimum_eV": 0.0, "height_A": 1.56, "nearest_neighbours_A": {"Pt": [2.55, 2.55, 2.55]}}, {"hop": "climbed", "top_eV": 2.46, "images_height_A": [1.56, 1.51, 1.35, 1.28, 1.11, 0.58, 0.16, -0.11], "images_eV": [0.0, 0.77, 1.78, 1.74, 2.15, 2.46, 2.31, 2.21], "images_cell_moment_muB": [0, 0, 0, 0, 0, 0, 0, 0]}, {"minimum_eV": 2.21, "height_A": -0.11, "nearest_neighbours_A": {"S": [2.27, 2.3, 2.44], "Pt": [2.52, 2.58, 2.89]}}, {"hop": "climbed", "top_eV": 2.32, "images_height_A": [-0.11, -0.34, -0.52, -0.74, -0.94], "images_eV": [2.21, 2.24, 2.32, 2.21, 2.1], "images_cell_moment_muB": [0.0, 0.0, 0.0, 0.0, 0.0]}, {"minimum_eV": 2.1, "height_A": -0.94, "nearest_neighbours_A": {"S": [2.26, 2.32, 2.43], "Pt": [2.6, 2.62, 2.76]}}, {"hop": "climbed", "top_eV": 2.36, "images_height_A": [-0.94, -1.3, -1.83, -2.08, -2.23], "images_eV": [2.1, 2.13, 2.36, 2.1, 1.98], "images_cell_moment_muB": [0.0, 0.0, 0.0, 0.0, 0.0]}, {"minimum_eV": 1.98, "height_A": -2.23, "nearest_neighbours_A": {"S": [2.18, 2.45], "Pt": [2.55]}}, {"hop": "climbed", "top_eV": 2.22, "images_height_A": [-2.23, -2.65, -2.69, -2.61, -2.33, -2.18, -1.92, -1.85, -1.56], "images_eV": [1.98, 2.17, 2.22, 2.01, 1.53, 1.68, 1.69, 0.94, 0.0], "images_cell_moment_muB": [0, 0, 0, 0, 0, 0, 0, 0, 0], "its_dips_relaxed": [{"minimum_eV": 1.5, "height_A": -2.27, "nearest_neighbours_A": {"S": [2.18, 2.35], "Pt": [2.64]}}]}, {"minimum_eV": 0.0, "height_A": -1.56, "nearest_neighbours_A": {"Pt": [2.55, 2.55, 2.55]}}], "crosses_this_far_from_the_axis_A": 2.6, "higher_paths_tops_eV": [2.59]}, "structures": {"about": "Cartesian positions in Å, from r²SCAN+rVV10, of the guest and of 24 of the sheet's atoms about its way.", "cell": [[14.094, 0.0, 0.0], [-7.047, 12.206, 0.0], [0.0, 0.0, 16.0]], "empty": ["Pt -0.80 1.38 0.00", "S -0.84 3.47 1.19", "S -2.58 2.47 -1.19", "Pt 2.62 -4.54 0.00", "Pt 0.80 -1.38 0.00", "S 2.58 -2.47 1.19", "S 0.84 -3.47 -1.19", "Pt 2.59 1.50 -0.08", "S 4.33 0.50 1.22", "S 2.55 -0.49 -1.29", "Pt 0.87 4.53 -0.05", "S 2.60 3.50 1.22", "S 0.85 2.45 -1.29", "Pt 4.35 -1.51 -0.05", "S 4.38 -3.56 -1.29", "S 6.16 -0.50 -1.25", "S 4.42 2.55 -1.22", "S -2.55 0.49 1.29", "S -4.33 -0.50 -1.22", "Pt -0.87 -4.53 0.05", "S 0.89 -5.57 1.29", "Pt -2.59 -1.50 0.08", "S -0.85 -2.45 1.29", "S -2.60 -3.50 -1.22"], "landing_from_above": ["Pd 0.92 0.53 1.55", "Pt -0.88 1.47 0.02", "S -0.87 3.52 1.20", "S -2.65 2.51 -1.24", "Pt 2.63 -4.56 -0.01", "Pt 0.83 -1.50 0.02", "S 2.62 -2.51 1.20", "S 0.85 -3.55 -1.24", "Pt 2.64 1.52 -0.04", "S 4.36 0.50 1.23", "S 2.56 -0.49 -1.25", "Pt 0.87 4.54 -0.03", "S 2.61 3.53 1.24", "S 0.85 2.46 -1.25", "Pt 4.37 -1.52 -0.04", "S 4.39 -3.56 -1.28", "S 6.16 -0.50 -1.25", "S 4.45 2.57 -1.26", "S -2.59 0.50 1.28", "S -4.34 -0.50 -1.22", "Pt -0.87 -4.55 0.04", "S 0.89 -5.58 1.27", "Pt -2.59 -1.49 0.08", "S -0.86 -2.49 1.28", "S -2.60 -3.50 -1.22"], "top_of_the_path": ["Pd 2.18 -1.07 0.51", "Pt -0.88 1.45 -0.13", "S -0.86 3.47 1.16", "S -2.66 2.52 -1.24", "Pt 2.71 -4.54 0.20", "Pt -0.07 -1.06 -0.65", "S 3.11 -2.76 1.79", "S 0.96 -3.50 -1.17", "Pt 2.54 1.52 -0.27", "S 4.29 0.53 1.22", "S 1.87 -0.29 -1.61", "Pt 0.89 4.51 -0.06", "S 2.66 3.44 1.15", "S 0.78 2.55 -1.38", "Pt 4.65 -1.63 0.37", "S 4.48 -3.55 -1.03", "S 6.12 -0.56 -1.16", "S 4.45 2.57 -1.30", "S -2.58 0.49 1.20", "S -4.40 -0.49 -1.27", "Pt -0.83 -4.52 0.01", "S 0.88 -5.56 1.32", "Pt -2.68 -1.53 0.01", "S -0.83 -2.39 1.07", "S -2.62 -3.54 -1.27"]}, "run_times": ["relaxation with r²SCAN+rVV10 in our DFT code (3 atoms): 8 s on 8 vCPUs (AMD EPYC).", "starting structures, relaxed by the learned potential PET-MAD-S 1.6 (46 atoms): 41 s on 4 vCPUs (AMD EPYC).", "r²SCAN+rVV10 relaxations in our DFT code, with searches for lower electronic states, 26 runs (46 to 47 atoms): 68 to 268 s each on 16 vCPUs (AMD EPYC, Intel Xeon).", "a search for resting places and paths, by the learned potential PET-MAD-S 1.6 (47 atoms): 533 s on 8 vCPUs (Intel Xeon).", "r²SCAN+rVV10 climbing elastic band in our DFT code, with a search for lower electronic states at its top, 9 runs (47 atoms): 162 to 1,372 s each on 16 vCPUs (AMD EPYC).", "single points in our DFT code, with searches for lower electronic states, by r²SCAN+rVV10, rev-vdW-DF2, RPBE, 4 runs (1 to 47 atoms): 215 to 599 s each on 16 vCPUs (AMD EPYC).", "HSE06+rVV10 single point in our DFT code, started from r²SCAN+rVV10's, with searches for lower electronic states, 4 runs (1 to 47 atoms): 27 to 42 s each on one H200.", "single points in our DFT code, with searches for lower electronic states, by r²SCAN+rVV10 (46 atoms): 192 s on 16 vCPUs (AMD EPYC).", "r²SCAN+rVV10 relaxation of the solid metal in our DFT code (1 atoms): 14 s on 8 vCPUs (AMD EPYC)."]}